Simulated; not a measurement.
{"material": "amorphous SiO₂/largely crystalline HfO₂ with an oxide layer of 75% Li and 25% Pb", "family": "dipole layers between amorphous silica and largely crystalline hafnia", "design": {"dopant": "Li", "codopant": "Pb", "share": 25}, "added_cations_1e14_per_cm2": {"Li": 5.44, "Pb": 1.81}, "method": "Learned potentials made this structure. NEP89 quenched the two films, and PET-MAD relaxed them, and then, with every mass set to 25 u, melted the middle of the stack at 5000 K, held it at 3200 K for 4.5 ps, cooled it to 1400 K in 9 ps and then to 100 K, and relaxed it. r²SCAN at 500 eV (PAW, Γ point, dipole correction) then relaxed it for up to 12 steps, towards 0.12 eV/Å. Atoms tagged 0 stayed where the potentials put them, and those tagged 2 moved as one body. The undoped stacks' and crystalline oxides' values were calculated beforehand in the DFT code, with the same PAW files. A threshold shift is the vacuum step of a blank, which is the same stack with a layer of HfO₂, less this stack's.", "check_against_measurements": "This method missed its check: for six elements, differences between mean shifts were 0.32 V off, where 0.25 was allowed and predicting no change gives 0.44. That supports a large change's direction, and not its size. The other quantities are unchecked. No measured shift was compared for Li. No measured shift was compared for Pb.", "limits": "There is no silicon channel, gate metal or fixed charge, and the layer was put at the interface by hand. The potentials have no explicit long-range electrostatics. PET-MAD's energies favour large dipoles more than r²SCAN's do, so it probably exaggerates differences between layers. The slab's free faces can set its gap. The melt's height is fixed by an assumed volume for each oxide, which the added thickness mostly repeats.", "note": "This is one small glass. Its step scatters from glass to glass by 0.6 to 1.2 V, depending on the layer, so only the mean of many is a prediction. A state's shares are as the DFT code divides it among the atoms, and another division would give other shares.", "zero_of_the_shifts": "The blank only adds HfO₂ to HfO₂, which should shift nothing, yet its vacuum step lies 0.26 ± 0.05 V from that of the stack with no layer, for an unknown cause. So the zero of these shifts is unsure by about that much, and those from the blank were mostly more negative than the measured ones.", "threshold_shift_of_all_cells_V": {"mean": -0.996, "standard_error": 0.079, "cells": 126, "mean_from_the_stack_with_no_layer": -0.726}, "r2SCAN": {"vacuum_step_hafnia_less_silica_eV": -1.531, "slab_gap_eV": 3.734, "highest_filled_state_shares": {"Si": 0.02, "O": 0.72, "Hf": 0.03, "Li": 0.0, "Pb": 0.23}, "lowest_empty_state_shares": {"Si": 0.0, "O": 0.4, "Hf": 0.6, "Li": 0.0, "Pb": 0.0}, "threshold_shift_V": -0.07, "largest_force_left_eV_per_angstrom": 0.084, "dopants": {"Li": {"effective_coordination_number": 2.85, "oxygen_bond_angstrom": 1.965, "share_of_its_oxygens_on_Si": 0.8, "share_of_its_oxygens_on_Hf": 0.33}, "Pb": {"effective_coordination_number": 3.76, "oxygen_bond_angstrom": 2.379, "share_of_its_oxygens_on_Si": 0.56, "share_of_its_oxygens_on_Hf": 0.56}}, "Si_O_Si_bridges": 44, "oxygens_on_one_Si": 9, "O_O_bonds": 0}, "structure_from_the_learned_potentials": {"cell_angstrom": [10.5, 10.5, 28.0], "elements": "Si Si Si Si O Si O O O O O O O O Si O Si O O O O Si Si O Si O Si Si O Si O Si O O Si O O Si Si O Si O O O Si O Si O O O O O O O O Si O O O Si O O O O O O Si O O O Si O O O O Hf Hf Hf O O Hf O Hf O Hf O O Hf O O Hf Hf O O Hf Hf O O Hf Hf O O O O Hf O O Hf O Hf O O Hf O O O O O O O Hf O O O O Hf Hf O O O O O Hf Hf O O O O O O O O Hf Hf Li O Li Pb O Pb O O Li Li Li Li O", "tags": "1011010101001010100110011001000000101001000111001101111100101101010111101222222221111221111221211111112211122121212122121112112122111222121222221111111111111", "positions_angstrom": [[7.865, 0.972, 12.482], [0.029, 0.477, 6.244], [2.565, 1.828, 10.088], [3.082, 9.663, 11.455], [0.359, 4.674, 5.604], [7.615, 3.775, 11.508], [9.82, 3.483, 7.626], [7.53, 2.582, 12.639], [0.684, 6.24, 7.814], [9.394, 0.934, 12.046], [0.181, 1.954, 5.592], [3.672, 9.9, 7.896], [10.244, 7.425, 10.116], [10.15, 7.222, 5.615], [5.227, 3.403, 9.498], [7.643, 7.976, 5.693], [10.324, 6.126, 9.178], [6.54, 6.491, 7.491], [8.519, 3.264, 5.324], [6.736, 0.503, 11.346], [4.34, 8.635, 15.319], [5.299, 6.483, 8.503], [2.772, 0.63, 7.294], [3.59, 6.654, 13.951], [6.934, 0.665, 9.72], [7.267, 3.893, 7.546], [9.726, 9.904, 8.764], [9.717, 4.692, 13.398], [4.418, 3.445, 7.995], [9.18, 8.419, 6.12], [9.658, 9.838, 5.444], [4.358, 3.107, 6.425], [4.987, 6.878, 5.413], [2.139, 1.494, 8.522], [1.307, 4.236, 11.238], [1.559, 10.446, 6.452], [6.334, 2.131, 9.282], [0.732, 6.16, 6.184], [6.57, 6.749, 5.903], [5.1, 7.873, 9.233], [3.713, 6.039, 6.075], [9.44, 8.628, 7.739], [3.912, 6.239, 7.679], [2.623, 4.922, 11.761], [4.767, 9.428, 8.997], [7.907, 8.074, 18.26], [8.556, 4.02, 8.501], [9.779, 0.637, 7.688], [7.618, 0.149, 13.837], [6.02, 3.841, 11.188], [2.232, 6.563, 5.682], [2.087, 8.425, 11.125], [5.33, 5.186, 9.495], [3.676, 9.336, 12.948], [8.463, 3.401, 10.072], [0.447, 8.602, 10.973], [7.074, 5.351, 5.253], [8.817, 5.601, 8.824], [8.413, 4.954, 12.333], [9.993, 3.36, 6.015], [0.574, 5.051, 10.072], [6.139, 10.178, 8.707], [3.708, 4.437, 5.727], [0.4, 9.806, 9.825], [3.584, 1.677, 6.336], [0.273, 3.916, 12.442], [7.146, 3.866, 5.921], [1.34, 2.753, 10.549], [4.345, 9.82, 10.494], [8.444, 0.07, 9.56], [3.283, 8.258, 14.161], [5.812, 2.971, 5.691], [0.475, 0.087, 19.109], [0.699, 6.649, 22.694], [7.702, 6.649, 22.687], [4.202, 0.03, 21.217], [5.951, 2.695, 22.317], [7.701, 0.032, 21.218], [5.951, 4.165, 20.924], [9.454, 6.694, 20.732], [9.45, 2.694, 22.324], [2.354, 9.249, 17.923], [4.496, 2.457, 15.977], [7.598, 5.518, 19.108], [0.479, 7.099, 15.629], [5.952, 6.693, 20.732], [9.452, 4.165, 20.933], [4.152, 5.68, 15.699], [3.844, 5.486, 19.054], [6.164, 2.476, 17.058], [9.673, 1.842, 18.591], [7.702, 5.28, 21.214], [7.697, 3.842, 22.744], [0.967, 5.27, 19.083], [0.702, 5.282, 21.22], [6.265, 6.966, 18.534], [3.908, 2.504, 18.601], [9.862, 8.674, 16.006], [2.377, 7.305, 18.607], [2.393, 0.823, 18.541], [10.291, 8.81, 12.377], [6.023, 10.318, 17.151], [2.448, 1.446, 20.735], [2.45, 9.418, 20.933], [2.633, 3.992, 18.443], [7.805, 0.61, 19.127], [3.281, 0.834, 16.668], [0.699, 0.032, 21.22], [5.953, 1.442, 20.734], [9.517, 9.252, 17.865], [2.448, 6.696, 20.736], [1.183, 2.474, 18.368], [4.201, 5.281, 21.216], [0.049, 6.034, 13.937], [4.203, 6.647, 22.69], [5.142, 1.433, 14.492], [9.45, 9.417, 20.928], [4.202, 3.84, 22.743], [4.282, 0.08, 19.126], [5.952, 9.414, 20.928], [5.955, 1.224, 18.592], [9.2, 3.7, 18.094], [9.601, 5.961, 16.608], [0.701, 1.4, 22.695], [3.11, 4.064, 16.494], [9.557, 5.824, 18.536], [2.451, 2.694, 22.32], [5.726, 6.216, 16.764], [7.7, 9.091, 22.745], [0.698, 9.092, 22.745], [0.287, 7.668, 18.39], [2.298, 6.584, 16.693], [4.243, 9.483, 17.083], [2.45, 7.944, 22.321], [4.202, 9.089, 22.744], [0.701, 3.842, 22.747], [9.414, 0.642, 17.085], [7.701, 1.399, 22.694], [5.011, 4.142, 14.826], [4.2, 1.398, 22.689], [2.451, 4.167, 20.931], [9.451, 1.445, 20.738], [5.952, 7.943, 22.317], [9.45, 7.943, 22.318], [5.68, 2.92, 13.384], [3.953, 2.639, 10.294], [1.959, 6.119, 13.007], [10.216, 10.389, 13.941], [9.307, 3.748, 14.604], [7.875, 4.257, 16.161], [4.443, 7.939, 18.422], [1.728, 8.345, 14.52], [10.095, 1.959, 10.764], [6.835, 0.61, 15.493], [4.416, 5.089, 11.392], [5.446, 10.445, 13.417], [2.409, 0.623, 11.22]]}, "structure_after_r2SCAN": {"cell_angstrom": [10.5, 10.5, 28.0], "elements": "Si Si Si Si O Si O O O O O O O O Si O Si O O O O Si Si O Si O Si Si O Si O Si O O Si O O Si Si O Si O O O Si O Si O O O O O O O O Si O O O Si O O O O O O Si O O O Si O O O O Hf Hf Hf O O Hf O Hf O Hf O O Hf O O Hf Hf O O Hf Hf O O Hf Hf O O O O Hf O O Hf O Hf O O Hf O O O O O O O Hf O O O O Hf Hf O O O O O Hf Hf O O O O O O O O Hf Hf Li O Li Pb O Pb O O Li Li Li Li O", "tags": "1011010101001010100110011001000000101001000111001101111100101101010111101222222221111221111221211111112211122121212122121112112122111222121222221111111111111", "positions_angstrom": [[7.899, 1.05, 12.442], [0.029, 0.477, 6.244], [2.578, 1.855, 10.069], [3.058, 9.721, 11.441], [0.359, 4.674, 5.604], [7.655, 3.801, 11.476], [9.82, 3.483, 7.626], [7.547, 2.65, 12.635], [0.684, 6.24, 7.814], [9.409, 1.056, 11.954], [0.181, 1.954, 5.592], [3.672, 9.9, 7.896], [10.254, 7.438, 10.133], [10.15, 7.222, 5.615], [5.239, 3.407, 9.485], [7.643, 7.976, 5.693], [10.313, 6.147, 9.174], [6.54, 6.491, 7.491], [8.519, 3.264, 5.324], [6.745, 0.558, 11.332], [4.273, 8.565, 15.245], [5.299, 6.483, 8.503], [2.772, 0.63, 7.294], [3.435, 6.791, 13.7], [6.937, 0.676, 9.703], [7.267, 3.893, 7.546], [9.726, 9.904, 8.764], [9.788, 4.779, 13.302], [4.418, 3.445, 7.995], [9.18, 8.419, 6.12], [9.658, 9.838, 5.444], [4.358, 3.107, 6.425], [4.987, 6.878, 5.413], [2.139, 1.494, 8.522], [1.354, 4.271, 11.177], [1.559, 10.446, 6.452], [6.349, 2.138, 9.249], [0.732, 6.16, 6.184], [6.57, 6.749, 5.903], [5.1, 7.874, 9.236], [3.713, 6.039, 6.075], [9.44, 8.628, 7.739], [3.912, 6.239, 7.679], [2.68, 5.005, 11.588], [4.767, 9.425, 8.991], [7.759, 8.215, 17.964], [8.556, 4.02, 8.501], [9.779, 0.637, 7.688], [7.659, 0.231, 13.792], [6.053, 3.853, 11.157], [2.232, 6.563, 5.682], [2.048, 8.467, 11.204], [5.348, 5.185, 9.48], [3.701, 9.469, 12.917], [8.478, 3.379, 10.05], [0.406, 8.651, 10.987], [7.074, 5.351, 5.253], [8.817, 5.601, 8.824], [8.486, 4.996, 12.23], [9.993, 3.36, 6.015], [0.516, 5.047, 10.065], [6.137, 10.178, 8.709], [3.708, 4.437, 5.727], [0.418, 9.814, 9.802], [3.584, 1.677, 6.336], [0.397, 3.973, 12.445], [7.146, 3.866, 5.921], [1.359, 2.793, 10.498], [4.314, 9.826, 10.471], [8.438, 0.051, 9.554], [3.212, 8.372, 14.049], [5.812, 2.971, 5.691], [0.262, 0.286, 18.806], [0.494, 6.852, 22.409], [7.497, 6.852, 22.402], [3.996, 0.233, 20.931], [5.746, 2.898, 22.032], [7.496, 0.235, 20.933], [5.746, 4.368, 20.639], [9.248, 6.897, 20.446], [9.245, 2.897, 22.038], [2.182, 9.44, 17.657], [4.366, 2.599, 15.602], [7.405, 5.691, 18.837], [0.368, 7.272, 15.426], [5.747, 6.896, 20.446], [9.247, 4.369, 20.648], [4.031, 5.8, 15.424], [3.63, 5.671, 18.779], [5.974, 2.666, 16.762], [9.463, 2.035, 18.29], [7.497, 5.483, 20.929], [7.492, 4.045, 22.459], [0.757, 5.463, 18.803], [0.496, 5.485, 20.934], [6.089, 7.129, 18.254], [3.687, 2.707, 18.376], [9.743, 8.88, 15.727], [2.216, 7.483, 18.349], [2.203, 1.032, 18.241], [10.202, 8.919, 12.354], [5.858, 10.506, 16.92], [2.243, 1.649, 20.449], [2.245, 9.621, 20.648], [2.427, 4.187, 18.116], [7.6, 0.831, 18.854], [3.144, 1.024, 16.386], [0.494, 0.235, 20.935], [5.748, 1.645, 20.449], [9.339, 9.443, 17.569], [2.242, 6.9, 20.451], [0.98, 2.667, 18.043], [3.996, 5.484, 20.93], [0.063, 6.184, 13.739], [3.998, 6.85, 22.405], [5.08, 1.535, 14.193], [9.245, 9.62, 20.643], [3.997, 4.043, 22.457], [4.088, 0.279, 18.847], [5.747, 9.618, 20.642], [5.746, 1.45, 18.315], [8.983, 3.892, 17.791], [9.4, 6.178, 16.323], [0.495, 1.603, 22.41], [2.996, 4.2, 16.193], [9.354, 6.03, 18.248], [2.246, 2.897, 22.035], [5.581, 6.283, 16.544], [7.494, 9.294, 22.459], [0.493, 9.295, 22.46], [0.12, 7.859, 18.074], [2.138, 6.681, 16.474], [4.084, 9.67, 16.866], [2.245, 8.148, 22.036], [3.997, 9.292, 22.459], [0.496, 4.045, 22.462], [9.171, 0.839, 16.782], [7.496, 1.602, 22.408], [4.869, 4.297, 14.471], [3.995, 1.601, 22.404], [2.246, 4.37, 20.646], [9.245, 1.648, 20.452], [5.746, 8.146, 22.032], [9.245, 8.146, 22.032], [5.56, 2.988, 13.028], [3.985, 2.621, 10.293], [1.922, 6.334, 12.674], [10.269, 10.559, 13.892], [9.386, 3.888, 14.543], [7.731, 4.428, 15.842], [4.28, 8.118, 18.184], [1.675, 8.579, 14.433], [10.079, 2.011, 10.589], [6.867, 0.798, 15.394], [4.48, 5.211, 11.348], [5.558, 10.501, 13.243], [2.382, 0.665, 11.199]]}, "run_times": ["melt and quench of 2 cells with the learned potential PET-MAD, 64 runs (157 atoms): 3,296 to 5,521 s each on 4 vCPUs (AMD EPYC, Intel Xeon).", "r²SCAN relaxation, 126 runs (157 atoms): 100 to 691 s each on 16 vCPUs (AMD EPYC, Intel Xeon).", "HSE06 single point, 4 runs (157 atoms): 333 to 671 s each on 16 vCPUs (AMD EPYC, Intel Xeon)."]}